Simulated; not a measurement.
{"reaction": "AgCl(SMe2) → AgCl + Me2S", "what": "Loss of SMe2 from chloro(dimethyl sulfide)silver as a neutral molecule, in the gas", "ligands": {"SMe2": "dimethyl sulfide"}, "about": "Each species is calculated as one uncharged molecule in vacuum, in its lowest form found, whatever its form in a real solid, liquid or vapour. Molecules are chosen to fill series, and some have never been made.", "series": ["Loss of SMe2 from MCl(SMe2) as a neutral molecule, in the gas", "Loss of L from AgClL as a neutral molecule, in the gas"], "method": {"program": "The DFT code, in Gaussian basis sets, with all electrons and scalar relativity (X2C).", "structures": "Shapes, conformers and spins were searched with the learned potential OrbMol-v2. The lowest few of each spin were then relaxed in PBE0-D3(BJ), which also gave the harmonic vibrations. That used x2c-TZVPPall on C and H, and the energies' basis on other atoms.", "energies": "Single points on those structures, each with a search for lower electronic states, in x2c-TZVPPall (quadruple zeta from K on) with added diffuse functions, and with no counterpoise correction. Open shells are unrestricted, and so is a singlet where that lowers it. Each species has the spin that is lowest in ωB97M-V, which is the main method. ωB97M(2) is a double hybrid. Its second-order term can fail badly for a partly filled d shell, above all in the first row.", "CCSD(T)": "On restricted Hartree–Fock orbitals, in x2c-TZVPPall, plus MP2's change on going to x2c-QZVPPall with added diffuse functions. Hf to Hg instead have cc-pwCVTZ-PP and cc-pwCVQZ-PP, with core potentials. The valence is correlated, with any shells just under it, and the rest is frozen. It isn't extrapolated to a complete basis.", "thermal_terms": "An ideal gas at 1 bar, of rigid rotors with PBE0-D3(BJ)'s unscaled harmonic vibrations. The entropy of modes under about 100 cm⁻¹ is damped by Grimme's formula. Only one conformer counts, so entropies and free energies of floppy molecules are rough. All the methods share these terms, and the spin–orbit shift.", "charges_and_bond_orders": "Intrinsic charges and spin populations come from the DFT code's own form of intrinsic atomic orbitals, and bond orders are Wiberg–Mayer indices in similar orbitals.", "spin_orbit_coupling": "Its shift is that of self-consistent two-component PBE0, in a triple-zeta basis with spin–orbit core potentials on heavy atoms. A light degenerate radical has its first-order lowering instead, and a free F, Cl or Br atom has its hydride's shift plus that lowering (an atom's from the DFT code's built-in PBE atom)."}, "check_against_measurements": "This reaction counts as unchecked, as the check had too few cases like it. On 25 measured binding enthalpies of neutral ligands (mostly CO on transition metals, and amines and ethers on group 13), ωB97M-V is off by a mean of 13 kJ/mol (12%), and misses the marks that were set beforehand.", "check_of_the_search": "Of 139 random reactions that were searched again, with 2.5 times the effort and other random starts, 0 of 263 species and 2 of 32 saddles came out over 4 kJ/mol lower. The largest fall in a barrier was 41 kJ/mol (13%). The reaction enthalpies moved by a mean of 0.1 kJ/mol (0.04%). That leaves out 1 whose repeat hadn't ended.", "products_less_reactants": {"enthalpy_at_298_K_kJ_per_mol": {"ωB97M-V": 119.8, "PBE0-D3(BJ)": 131.4, "r²SCAN-D4": 143.5, "ωB97M(2)": 132.9, "CCSD(T)": 132.2}, "agreement": "The 5 values agree on its sign. They span 24 kJ/mol, or 20% of ωB97M-V's.", "its_parts_kJ_per_mol": {"ωB97M-V electronic energy": 124.8, "spin–orbit shift": 0.4, "PBE0-D3(BJ) zero-point energy": -5.2, "heating to 298 K": -0.2}, "PBE0-D3(BJ)_entropy_at_298_K_J_per_mol_K": 140, "ωB97M-V_Gibbs_energy_at_1_bar_kJ_per_mol": {"298 K": 78, "500 K": 48, "700 K": 19}, "D3(BJ)_dispersion's_part_of_PBE0's_value_kJ_per_mol": 10.1}, "the_broken_bond_in_PBE0-D3(BJ)": {"ligand": "SMe2", "distances_Å": {"Ag–S": 2.365}, "bond_order": 0.36, "relaxed_force_constant_N_per_m": 104, "ligand's_intrinsic_charge_e": 0.21, "ligand's_Bader_charge_e": 0.21, "electronic_energy_to_part_the_unrelaxed_fragments_kJ_per_mol": 138, "their_relaxation_afterwards_kJ_per_mol": {"the rest": 0, "the ligand": -1}}, "ceilings_on_the_rate": {"method": "A rough ceiling, as no path was searched: the equilibrium constant, times the rate at which the two products would rejoin if every collision of hard spheres 5 Å across did so, and at most kT/h. A barrier to rejoining, a change of spin or the need to line up makes the real rate lower, perhaps by powers of ten. It's the forward rate alone, in the high-pressure limit, so a small molecule at a reactor's pressure can be far slower, and a surface far faster. The rates aren't checked against measurements, and an error of 10 kJ/mol changes one 8-fold at 300 °C. The methods share their entropies, whose error can be tenfold too, and isn't in the spread.", "200 °C": {"log10_of_the_rate_per_s": {"ωB97M-V": 4.0, "PBE0-D3(BJ)": 2.7, "r²SCAN-D4": 1.4, "ωB97M(2)": 2.6, "CCSD(T)": 2.6}, "spread_across_methods_in_powers_of_ten": 2.6, "in_ωB97M-V": {"set_by": "the products' parting", "ΔH_kJ_per_mol": 118, "log10_of_the_prefactor_of_exp(−ΔH/RT)_per_s": 17.0}}, "300 °C": {"log10_of_the_rate_per_s": {"ωB97M-V": 6.3, "PBE0-D3(BJ)": 5.3, "r²SCAN-D4": 4.2, "ωB97M(2)": 5.1, "CCSD(T)": 5.2}, "spread_across_methods_in_powers_of_ten": 2.2, "in_ωB97M-V": {"set_by": "the products' parting", "ΔH_kJ_per_mol": 117, "log10_of_the_prefactor_of_exp(−ΔH/RT)_per_s": 17.0}}, "400 °C": {"log10_of_the_rate_per_s": {"ωB97M-V": 7.9, "PBE0-D3(BJ)": 7.0, "r²SCAN-D4": 6.1, "ωB97M(2)": 6.9, "CCSD(T)": 7.0}, "spread_across_methods_in_powers_of_ten": 1.8, "in_ωB97M-V": {"set_by": "the products' parting", "ΔH_kJ_per_mol": 116, "log10_of_the_prefactor_of_exp(−ΔH/RT)_per_s": 16.9}}}, "species": [{"species": "AgCl(SMe2)", "name": "chloro(dimethyl sulfide)silver", "formula": "C2H6AgClS", "spin": "singlet", "starts_relaxed": {"by the learned potential": 40, "by DFT, until clearly higher": 1}, "in_PBE0-D3(BJ)": {"bonds_to_the_centre": [{"ligand": "Cl", "count": 1, "distances_Å": {"Ag–Cl": 2.28}, "bond_order": 0.53, "relaxed_force_constant_N_per_m": 182, "ligand's_intrinsic_charge_e": -0.68}, {"ligand": "SMe2", "count": 1, "distances_Å": {"Ag–S": 2.365}, "bond_order": 0.36, "relaxed_force_constant_N_per_m": 104, "ligand's_intrinsic_charge_e": 0.21}], "angles_degrees": {"Cl–Ag–S": [179]}, "centre's_charge_e": {"intrinsic": 0.47, "Bader": 0.41}, "dipole_moment_D": 9.24, "highest_filled_level_eV": -6.89, "orbital_gap_eV": 6.01, "zero_point_energy_kJ_per_mol": 206.0, "entropy_at_298_K_J_per_mol_K": 389, "strongest_harmonic_infrared_bands_[cm⁻¹,km/mol]": [[354, 27], [999, 16], [1055, 16], [1465, 34], [3065, 18]], "atoms_Å": "Ag 0.000 0.000 0.000; Cl 0.628 -2.109 0.597; C -0.185 2.342 -2.371; S -0.619 2.194 -0.631; C 0.617 3.279 0.101; H -0.853 1.684 -2.925; H 0.846 2.042 -2.544; H -0.343 3.371 -2.693; H 0.450 4.297 -0.249; H 1.623 2.949 -0.149; H 0.479 3.240 1.180"}}, {"species": "AgCl", "name": "silver monochloride", "formula": "AgCl", "spin": "singlet", "spins_tried": ["singlet", "triplet"], "starts_relaxed": {"by the learned potential": 14, "by DFT, until clearly higher": 2}, "in_PBE0-D3(BJ)": {"bonds_to_the_centre": [{"ligand": "Cl", "count": 1, "distances_Å": {"Ag–Cl": 2.289}, "bond_order": 0.68, "relaxed_force_constant_N_per_m": 175, "ligand's_intrinsic_charge_e": -0.62}], "centre's_charge_e": {"intrinsic": 0.62, "Bader": 0.56}, "dipole_moment_D": 5.67, "highest_filled_level_eV": -7.58, "orbital_gap_eV": 4.43, "zero_point_energy_kJ_per_mol": 2.0, "entropy_at_298_K_J_per_mol_K": 246, "strongest_harmonic_infrared_bands_[cm⁻¹,km/mol]": [[333, 19]], "atoms_Å": "Ag 0.000 0.000 0.000; Cl 0.054 0.846 2.126"}}, {"species": "Me2S", "name": "dimethyl sulfide", "formula": "C2H6S", "smiles": "CSC", "spin": "singlet"}], "run_times": ["search over shapes, conformers and spins, with the learned potential OrbMol-v2, 3 runs (2 to 11 atoms): 14 to 48 s each on 4 vCPUs (AMD EPYC).", "PBE0-D3(BJ) relaxations and vibrations, in the DFT code, 3 runs (2 to 11 atoms): 12 to 164 s each on 4 vCPUs (AMD EPYC).", "single points in four functionals, with PBE0's charges and bond orders, in the DFT code, 3 runs (2 to 11 atoms): 29 to 146 s each on 4 vCPUs (AMD EPYC).", "PBE0 single points without and with spin–orbit coupling, in the DFT code, 3 runs (2 to 11 atoms): 4 to 10 s each on 4 vCPUs (AMD EPYC).", "CCSD(T) in a triple-zeta basis, and MP2 in a quadruple-zeta one, in the DFT code (11 atoms): 68 s on 16 vCPUs (AMD EPYC).", "CCSD(T) in a triple-zeta basis, and MP2 in a quadruple-zeta one, in the DFT code (2 atoms): 10 s on 4 vCPUs (AMD EPYC).", "CCSD(T) in a triple-zeta basis, and MP2 in a quadruple-zeta one, in the DFT code (9 atoms): 10 s on 8 vCPUs (AMD EPYC).", "PBE0-D3(BJ) single points of the two unrelaxed fragments, in the DFT code (2 atoms): 8 s on 4 vCPUs (AMD EPYC)."]}